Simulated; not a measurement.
{"material": "amorphous SiO₂/largely crystalline HfO₂ with an oxide layer of 50% Ca and 50% Sr", "family": "dipole layers between amorphous silica and largely crystalline hafnia", "design": {"dopant": "Sr", "codopant": "Ca", "share": 50}, "added_cations_1e14_per_cm2": {"Ca": 3.63, "Sr": 3.63}, "method": "Learned potentials made this structure. NEP89 quenched the two films, and PET-MAD relaxed them, and then, with every mass set to 25 u, melted the middle of the stack at 5000 K, held it at 3200 K for 4.5 ps, cooled it to 1400 K in 9 ps and then to 100 K, and relaxed it. r²SCAN at 500 eV (PAW, Γ point, dipole correction) then relaxed it for up to 12 steps, towards 0.12 eV/Å. Atoms tagged 0 stayed where the potentials put them, and those tagged 2 moved as one body. The undoped stacks' and crystalline oxides' values were calculated beforehand in the DFT code, with the same PAW files. A threshold shift is the vacuum step of a blank, which is the same stack with a layer of HfO₂, less this stack's.", "check_against_measurements": "This method missed its check: for six elements, differences between mean shifts were 0.32 V off, where 0.25 was allowed and predicting no change gives 0.44. That supports a large change's direction, and not its size. The other quantities are unchecked. No measured shift was compared for Ca. Measured with Sr alone, in other stacks: the most negative of five caps of unknown dose (Kirsch et al., Applied Physics Letters, 2008), whose shifts were 0.25 to 0.6 V in size (Sivasubramani et al., VLSI Symposium 2007).", "limits": "There is no silicon channel, gate metal or fixed charge, and the layer was put at the interface by hand. The potentials have no explicit long-range electrostatics. PET-MAD's energies favour large dipoles more than r²SCAN's do, so it probably exaggerates differences between layers. The slab's free faces can set its gap. The melt's height is fixed by an assumed volume for each oxide, which the added thickness mostly repeats.", "note": "This is one small glass. Its step scatters from glass to glass by 0.6 to 1.2 V, depending on the layer, so only the mean of many is a prediction. A state's shares are as the DFT code divides it among the atoms, and another division would give other shares.", "zero_of_the_shifts": "The blank only adds HfO₂ to HfO₂, which should shift nothing, yet its vacuum step lies 0.26 ± 0.05 V from that of the stack with no layer, for an unknown cause. So the zero of these shifts is unsure by about that much, and those from the blank were mostly more negative than the measured ones.", "threshold_shift_of_all_cells_V": {"mean": -1.178, "standard_error": 0.075, "cells": 127, "mean_from_the_stack_with_no_layer": -0.917}, "r2SCAN": {"vacuum_step_hafnia_less_silica_eV": 0.156, "slab_gap_eV": 3.81, "highest_filled_state_shares": {"Si": 0.02, "O": 0.95, "Hf": 0.01, "Sr": 0.01, "Ca": 0.01}, "lowest_empty_state_shares": {"Si": 0.31, "O": 0.67, "Hf": 0.0, "Sr": 0.01, "Ca": 0.01}, "threshold_shift_V": -1.397, "largest_force_left_eV_per_angstrom": 0.118, "dopants": {"Ca": {"effective_coordination_number": 4.7, "oxygen_bond_angstrom": 2.338, "share_of_its_oxygens_on_Si": 0.57, "share_of_its_oxygens_on_Hf": 0.5}, "Sr": {"effective_coordination_number": 5.36, "oxygen_bond_angstrom": 2.532, "share_of_its_oxygens_on_Si": 0.6, "share_of_its_oxygens_on_Hf": 0.45}}, "Si_O_Si_bridges": 41, "oxygens_on_one_Si": 14, "O_O_bonds": 0}, "structure_from_the_learned_potentials": {"cell_angstrom": [10.5, 10.5, 29.0], "elements": "Si Si O O O O Si Si O Si Si Si O O Si O O O O O Si Si Si O Si Si O O Si Si O Si O O O O O Si Si O O O O O O O O O O O Si O Si O O O Si O O O Si O O O O O O O O Si Si O O O O O Hf Hf Hf O O O Hf O O O O O Hf O Hf O Hf O O O O Hf O O Hf O Hf Hf Hf O O Hf Hf O Hf O O O O O Hf O O O O O Hf Hf Hf O Hf O Hf O O O O O O Hf O O O O O Hf O Hf O Sr O Ca O O O O Ca O Ca Ca Sr Sr O Sr", "tags": "1110111010001000001010101001111100010000111001100100101001011110011001011121111112121222212121211222122211121122221211122121211222111122222211211111111111111111", "positions_angstrom": [[0.196, 0.398, 10.995], [8.236, 0.955, 9.262], [1.941, 5.771, 9.659], [2.651, 1.291, 7.286], [1.616, 0.23, 10.214], [6.259, 8.706, 12.747], [2.57, 7.886, 12.47], [8.625, 1.405, 6.176], [8.426, 7.102, 12.327], [2.862, 2.906, 7.216], [1.826, 6.92, 8.569], [10.411, 3.842, 6.127], [1.189, 7.144, 12.176], [6.499, 3.457, 7.45], [7.624, 4.631, 7.494], [4.256, 3.054, 6.295], [7.015, 5.874, 6.67], [8.949, 10.359, 5.754], [5.925, 6.517, 11.358], [7.37, 8.236, 5.628], [7.01, 7.644, 11.83], [3.783, 0.12, 7.323], [2.759, 4.401, 10.046], [3.461, 9.398, 6.292], [10.019, 10.099, 13.73], [7.291, 8.768, 8.834], [8.755, 1.414, 7.82], [6.135, 1.958, 16.544], [5.94, 0.361, 16.294], [8.171, 3.931, 10.35], [2.691, 8.84, 13.752], [4.758, 5.674, 12.054], [2.096, 7.242, 5.423], [6.136, 8.044, 7.944], [7.091, 1.838, 5.69], [5.368, 4.755, 13.271], [9.135, 4.276, 7.039], [0.604, 6.722, 5.91], [6.324, 7.329, 6.481], [3.176, 3.6, 8.675], [0.012, 1.846, 11.584], [10.064, 8.645, 14.5], [7.852, 2.331, 10.031], [7.843, 4.937, 9.057], [9.776, 2.42, 5.544], [7.531, 8.145, 10.272], [1.512, 8.389, 9.189], [1.421, 3.504, 6.71], [3.222, 7.095, 7.746], [9.769, 4.172, 10.613], [3.409, 7.758, 6.268], [8.639, 8.682, 7.875], [6.94, 4.139, 13.301], [4.869, 7.239, 5.759], [3.166, 8.736, 11.138], [10.0, 7.893, 5.645], [8.78, 8.806, 6.227], [0.105, 9.772, 12.154], [7.026, 10.352, 9.082], [7.396, 4.276, 11.7], [0.3, 3.431, 11.679], [7.827, 4.969, 14.363], [1.785, 3.595, 11.026], [5.224, 0.85, 7.099], [3.758, 9.966, 8.784], [0.051, 3.841, 13.182], [4.08, 4.78, 10.877], [0.204, 5.249, 5.29], [0.657, 6.54, 7.528], [2.595, 9.489, 9.848], [5.748, 2.313, 6.578], [9.445, 0.118, 9.983], [6.221, 4.326, 17.906], [7.3, 9.98, 16.107], [7.891, 2.454, 23.705], [0.837, 6.441, 16.035], [0.486, 8.301, 16.248], [5.011, 4.412, 19.484], [5.215, 7.636, 19.521], [3.835, 6.234, 19.092], [3.203, 1.059, 18.85], [2.641, 5.958, 23.698], [10.208, 7.623, 19.515], [10.333, 2.456, 23.648], [8.16, 0.76, 18.341], [7.893, 5.952, 23.7], [2.634, 9.457, 23.702], [10.287, 7.709, 21.691], [9.038, 7.705, 23.278], [3.806, 9.166, 19.55], [6.451, 9.453, 22.177], [0.921, 2.482, 20.017], [9.038, 0.702, 23.28], [9.13, 5.945, 19.102], [7.564, 4.2, 21.888], [0.436, 0.657, 14.519], [0.988, 5.932, 20.106], [3.785, 0.705, 23.278], [5.037, 0.704, 21.693], [7.566, 0.701, 21.892], [1.956, 2.454, 17.955], [5.038, 7.703, 21.691], [3.785, 7.706, 23.275], [3.787, 4.206, 23.279], [9.846, 0.805, 19.589], [6.339, 9.453, 20.032], [0.913, 4.248, 17.901], [1.201, 5.958, 22.172], [7.635, 9.291, 18.054], [6.208, 5.948, 20.132], [6.451, 5.952, 22.176], [7.565, 7.705, 21.89], [5.037, 4.204, 21.695], [10.288, 0.705, 21.692], [0.941, 9.539, 20.087], [10.334, 5.957, 23.645], [2.305, 5.819, 17.693], [5.514, 10.311, 17.776], [5.856, 2.402, 19.818], [2.315, 7.709, 21.883], [2.316, 0.708, 21.886], [2.202, 9.384, 16.544], [6.45, 2.451, 22.178], [7.503, 2.668, 17.979], [1.198, 9.458, 22.172], [9.014, 9.321, 19.653], [4.976, 0.503, 19.585], [10.329, 9.458, 23.647], [1.202, 2.457, 22.174], [2.64, 2.457, 23.703], [4.93, 0.026, 15.085], [8.738, 3.42, 16.757], [3.611, 5.844, 16.287], [8.878, 2.771, 19.584], [5.076, 9.453, 23.645], [9.038, 4.202, 23.275], [5.082, 2.453, 23.651], [5.084, 5.957, 23.651], [7.886, 9.454, 23.71], [2.316, 4.207, 21.888], [9.31, 8.172, 17.412], [10.246, 4.308, 19.585], [10.288, 4.203, 21.689], [2.186, 9.744, 18.544], [1.359, 7.731, 18.257], [8.018, 5.82, 16.888], [3.436, 3.848, 18.352], [9.193, 2.427, 14.6], [8.627, 0.33, 13.52], [3.715, 6.691, 12.78], [2.715, 2.319, 16.179], [6.411, 7.662, 17.908], [6.521, 0.332, 13.34], [6.924, 2.583, 13.674], [2.588, 0.422, 14.887], [4.541, 3.717, 16.132], [4.515, 7.88, 14.962], [10.053, 6.119, 13.777], [0.665, 0.728, 18.05], [9.958, 7.643, 10.641]]}, "structure_after_r2SCAN": {"cell_angstrom": [10.5, 10.5, 29.0], "elements": "Si Si O O O O Si Si O Si Si Si O O Si O O O O O Si Si Si O Si Si O O Si Si O Si O O O O O Si Si O O O O O O O O O O O Si O Si O O O Si O O O Si O O O O O O O O Si Si O O O O O Hf Hf Hf O O O Hf O O O O O Hf O Hf O Hf O O O O Hf O O Hf O Hf Hf Hf O O Hf Hf O Hf O O O O O Hf O O O O O Hf Hf Hf O Hf O Hf O O O O O O Hf O O O O O Hf O Hf O Sr O Ca O O O O Ca O Ca Ca Sr Sr O Sr", "tags": "1110111010001000001010101001111100010000111001100100101001011110011001011121111112121222212121211222122211121122221211122121211222111122222211211111111111111111", "positions_angstrom": [[0.227, 0.38, 10.948], [8.242, 0.947, 9.262], [1.95, 5.764, 9.647], [2.651, 1.291, 7.286], [1.649, 0.239, 10.167], [6.3, 8.653, 12.731], [2.621, 7.827, 12.44], [8.625, 1.405, 6.176], [8.469, 7.062, 12.294], [2.862, 2.906, 7.216], [1.826, 6.92, 8.569], [10.411, 3.842, 6.127], [1.242, 7.083, 12.144], [6.499, 3.457, 7.45], [7.624, 4.631, 7.494], [4.256, 3.054, 6.295], [7.015, 5.874, 6.67], [8.949, 10.359, 5.754], [5.977, 6.471, 11.321], [7.37, 8.236, 5.628], [7.05, 7.6, 11.808], [3.783, 0.12, 7.323], [2.777, 4.403, 10.04], [3.461, 9.398, 6.292], [10.124, 10.053, 13.655], [7.291, 8.768, 8.834], [8.755, 1.414, 7.82], [6.377, 1.933, 16.346], [6.124, 0.346, 16.132], [8.212, 3.918, 10.32], [2.761, 8.79, 13.704], [4.81, 5.628, 12.016], [2.096, 7.242, 5.423], [6.136, 8.044, 7.944], [7.091, 1.838, 5.69], [5.413, 4.667, 13.194], [9.135, 4.276, 7.039], [0.604, 6.722, 5.91], [6.324, 7.329, 6.481], [3.176, 3.6, 8.675], [0.046, 1.824, 11.536], [10.169, 8.609, 14.417], [7.851, 2.323, 10.022], [7.843, 4.937, 9.057], [9.776, 2.42, 5.544], [7.551, 8.136, 10.259], [1.504, 8.392, 9.17], [1.421, 3.504, 6.71], [3.222, 7.095, 7.746], [9.823, 4.117, 10.508], [3.409, 7.758, 6.268], [8.639, 8.682, 7.875], [7.01, 4.119, 13.256], [4.869, 7.239, 5.759], [3.19, 8.69, 11.096], [10.0, 7.893, 5.645], [8.78, 8.806, 6.227], [0.187, 9.721, 12.072], [7.026, 10.352, 9.082], [7.493, 4.308, 11.677], [0.32, 3.408, 11.622], [7.807, 5.009, 14.332], [1.824, 3.588, 11.03], [5.224, 0.85, 7.099], [3.758, 9.966, 8.784], [0.02, 3.831, 13.107], [4.124, 4.759, 10.824], [0.204, 5.249, 5.29], [0.657, 6.54, 7.528], [2.602, 9.471, 9.836], [5.748, 2.313, 6.578], [9.459, 0.107, 9.955], [6.364, 4.272, 17.744], [7.447, 9.92, 15.917], [8.067, 2.405, 23.532], [1.02, 6.399, 15.884], [0.681, 8.246, 16.121], [5.177, 4.374, 19.332], [5.382, 7.591, 19.363], [4.006, 6.194, 18.943], [3.384, 1.023, 18.688], [2.817, 5.91, 23.526], [10.368, 7.574, 19.353], [10.508, 2.408, 23.475], [8.389, 0.72, 18.122], [8.069, 5.904, 23.528], [2.81, 9.409, 23.53], [10.462, 7.66, 21.519], [9.213, 7.657, 23.105], [3.991, 9.129, 19.373], [6.626, 9.405, 22.005], [1.102, 2.438, 19.838], [9.214, 0.654, 23.107], [9.288, 5.898, 18.963], [7.74, 4.152, 21.716], [0.551, 0.616, 14.421], [1.164, 5.876, 19.918], [3.96, 0.656, 23.105], [5.213, 0.655, 21.521], [7.742, 0.652, 21.719], [2.131, 2.412, 17.8], [5.213, 7.654, 21.518], [3.961, 7.658, 23.102], [3.963, 4.157, 23.107], [10.032, 0.751, 19.419], [6.519, 9.408, 19.852], [1.075, 4.193, 17.729], [1.377, 5.91, 21.999], [7.804, 9.269, 17.897], [6.386, 5.905, 19.952], [6.627, 5.904, 22.004], [7.741, 7.656, 21.717], [5.213, 4.155, 21.522], [10.464, 0.656, 21.52], [1.107, 9.498, 19.918], [10.51, 5.909, 23.472], [2.47, 5.765, 17.562], [5.725, 10.333, 17.629], [6.043, 2.36, 19.649], [2.491, 7.66, 21.711], [2.492, 0.659, 21.714], [2.407, 9.33, 16.402], [6.626, 2.402, 22.005], [7.68, 2.63, 17.847], [1.374, 9.409, 22.0], [9.173, 9.276, 19.495], [5.139, 0.466, 19.436], [10.505, 9.409, 23.475], [1.377, 2.408, 22.002], [2.816, 2.409, 23.531], [5.064, 0.029, 14.957], [8.911, 3.425, 16.648], [3.783, 5.82, 16.165], [9.048, 2.712, 19.443], [5.252, 9.405, 23.473], [9.214, 4.153, 23.103], [5.258, 2.405, 23.479], [5.259, 5.909, 23.478], [8.062, 9.405, 23.538], [2.492, 4.158, 21.716], [9.477, 8.116, 17.266], [10.411, 4.257, 19.414], [10.463, 4.154, 21.517], [2.366, 9.709, 18.394], [1.524, 7.694, 18.103], [8.071, 5.816, 16.796], [3.594, 3.822, 18.195], [9.282, 2.34, 14.541], [8.737, 0.284, 13.402], [3.771, 6.644, 12.729], [2.893, 2.287, 16.024], [6.533, 7.658, 17.712], [6.632, 0.307, 13.225], [7.058, 2.558, 13.576], [2.734, 0.4, 14.775], [4.715, 3.681, 15.993], [4.673, 7.904, 14.914], [10.103, 6.075, 13.774], [0.846, 0.679, 17.875], [9.994, 7.622, 10.649]]}, "run_times": ["melt and quench of 2 cells with the learned potential PET-MAD, 64 runs (160 atoms): 1,929 to 5,325 s each on 4 vCPUs (AMD EPYC, Intel Xeon).", "r²SCAN relaxation, 127 runs (160 atoms): 106 to 887 s each on 16 vCPUs (AMD EPYC, Intel Xeon).", "HSE06 single point, 4 runs (160 atoms): 398 to 723 s each on 16 vCPUs (AMD EPYC, Intel Xeon)."]}